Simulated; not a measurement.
{"formula": "Ta6C3N", "space_group": "R3", "property": "plasma frequency and Fermi velocity", "method": {"name": "r²SCAN", "program": "The DFT code and BoltzTraP2 26.3.1", "known_error": "In our tests on 28 metals, its plasma frequencies missed the measured ones by 13% in the median and were mostly too high, most of all in the magnets Fe and FeSn, at 1.7 and 2.6 times the measured."}, "notes": ["BoltzTraP2 interpolated the bands from 294 irreducible k-points. The sums over the Fermi surface are at 300 K, without spin–orbit coupling. The plasma frequency is Drude's, unscreened. All electrons are taken to have one mean free path λ, which isn't calculated. Correlations that make electrons heavier are left out."], "values": {"plasma_frequency_eV": 3.25, "rms_fermi_velocity_1e5_m_per_s": 3.35, "resistivity_times_mean_free_path_1e-16_ohm_m2": 16.8, "lowest_plasma_frequency_eV": 3.19, "highest_plasma_frequency_eV": 3.38, "resistivity_times_mean_free_path_along_best_axis_1e-16_ohm_m2": 15.3, "resistivity_times_mean_free_path_along_worst_axis_1e-16_ohm_m2": 17.7}, "structure": {"cell": {"a": 5.401, "c": 15.026}, "sites": [["Ta", "9b", 0, 0.3268, 0], ["Ta", "9b", 0.0081, 0.6688, 0.1668], ["C", "3a", 0, 0, 0.0898], ["C", "3a", 0, 0, 0.4104], ["C", "3a", 0, 0, 0.9098], ["N", "3a", 0, 0, 0.5913]], "relaxed_in": "r²SCAN", "starting_structure": "a calculated one from the Alexandria database"}, "ground_state": {"method": "r²SCAN", "program": "dft", "energy_above_hull_meV_per_atom": 74, "magnetic_order": "none"}, "notes_on_the_results": {"notes": ["The plasma frequency is 3.19 eV in the ab plane and 3.38 along c, with a root mean square of 3.25. On their own k-mesh, these sums have 0.46 states per eV and atom at the Fermi level.", "The resistivity times λ is 17.7 × 10⁻¹⁶ Ω m² in the ab plane and 15.3 along c, with a harmonic mean of 16.8."]}, "run_times": {"this_property": ["r²SCAN single point with band energies, 3 runs (10 atoms, 432 k-points): from 11 s (bands at 114 k-points) to 17 s (bands at 320 k-points) on 16 vCPUs (AMD EPYC), summing to 42 s.", "BoltzTraP2, band interpolation and Boltzmann transport, 2 runs (10 atoms, 4 bands): 3 s (114 irreducible k-points) and 4 s (294 irreducible k-points) on 4 vCPUs (Intel Xeon).", "Together these used 12 vCPU-minutes."]}}